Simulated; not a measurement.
{"material": "P-31m Ta₂N(11-2-1) on Pm-3m Ti₃InN(110)", "family": "joints between two conductors", "design": {"substrate": "Ti3InN", "film": "Ta2N", "fit": 1}, "method": "One abrupt interface between two stoichiometric slabs in vacuum, at 0 K, with the film strained to the substrate. Indices are on the axes of each space group's standard setting. Each crystal was relaxed beforehand in r²SCAN+rVV10 in VASP. The learned potential PET-MAD ranked its faces and endings, and with D3 chose the arrangement, and but for magnetic metals and some other magnets set the film's thinning and inner displacements and each slab's far face, which DFT holds as they are. r²SCAN+rVV10 in our DFT code (PAW, 480 eV, dipole correction) relaxed up to 6 Å on each side of the interface, and the same atoms of each slab alone, for up to three pairs of endings. The values are those of the pair with the highest work of separation less the cost of its two cuts, which is the potential's less what the bare slabs gain in DFT.", "check_against_measurements": {"summary": "The works were compared with published values for 30 pairs. The 6 pairs of solid elements, whose values rest on estimated surface energies, were 0.27 J/m² off (root mean square), but the 24 of a metal on a carbide, nitride or boride, mostly measured as liquid drops and then raised by 28% (the median by which the solid metals' calculated surface energies exceed their liquids' measured surface tensions), were 1.3 J/m² too high on average, and their differences hardly beat predicting none (1.15 against 1.26 J/m²). The work functions of 41 faces, nearly all of elements, were 0.31 eV off, and 0.11 eV too low on average. Works between other compounds, and the distance, are unchecked. About a fifth of the library was added after this comparison: most of its magnets, ordered alloys and semimetals, every crystal of over 24 atoms, and those with Pr, Nd or a noble gas.", "properties": {"work of separation": {"bar": "missed, with an error in a change of 1.18 J/m², against a bar of 0.45 and 1.44 for predicting no change", "least_change_taken_as_resolved": "1.45 J/m²"}, "contact potential": {"bar": "missed, with an error in a change of 0.41 eV, against a bar of 0.30 and 0.82 for predicting no change", "least_change_taken_as_resolved": "0.45 eV"}}}, "warnings": ["Nothing tests how far the two crystals would react in time, or whether this interface could be grown. Other faces, endings or oxygen contents can give very different values."], "substrate": {"formula": "Ti3InN", "space_group": "Pm-3m", "lattice_lengths_A": [4.179, 4.179, 4.179], "face": "(110)", "cells_in_the_ending": 1, "outer_planes_before_relaxing": "Ti₂, TiInN at 1.5 Å, Ti₂ at 3.0 Å", "on_the_relaxed_bare_face": "each element's outermost atom lies at a depth of 0.0 Å for Ti, 1.2 Å for In and 1.5 Å for N", "bare_work_function_eV": 3.49}, "film": {"formula": "Ta2N", "space_group": "P-31m", "lattice_lengths_A": [5.279, 5.279, 4.923], "face": "(11-2-1)", "cells_in_the_ending": 1, "outer_planes_before_relaxing": "Ta₃N₂, Ta₃ at 0.4 Å, N at 1.3 Å, Ta₃N₂ at 2.4 Å", "on_the_relaxed_bare_face": "each element's outermost atom lies at a depth of 0.0 Å for N and 0.2 Å for Ta", "note": "The lattice lengths are the unstrained crystal's, and the bare levels the strained film's.", "bare_work_function_eV": 4.28}, "fit": "2 cells of Ta₂N(11-2-1) on 4 of Ti₃InN(110), with [1-21-3] along [1-11], in 98.8 Å² and 170 atoms; the film is strained by +0.9% and −4.1% in the plane and +1.4% along its normal", "values": {"work_of_separation_J_per_m2": 4.43, "shortest_distance_across_A": 2.07, "contact_potential_eV": 0.79}, "standard_errors": {"contact_potential_eV": 0.06, "shortest_distance_across_A": 0.08}, "definitions": {"work_of_separation_J_per_m2": "The energy to part the interface into two relaxed slabs, with the film still strained.", "shortest_distance_across_A": "The shortest distance between an atom of the substrate and one of the film.", "contact_potential_eV": "The film's work function less the substrate's, on the bare faces that join.", "standard_errors": "Rough allowances for tied endings, a field in a slab, charge in r²SCAN's bands or a semimetal's gap on the k-mesh. They aren't statistical, and leave out the method's own error."}, "search": ["the learned potential PET-MAD, with D3's dispersion, relaxed 64 placings of 6 pairs of endings, and has a work of separation of 4.75 J/m² for this one", "Ti₃InN ends, before relaxing and in one cell of its face, in Ti₂, TiInN at 1.5 Å, Ti₂ at 3.0 Å", "Ta₂N ends, before relaxing and in one cell of its face, in Ta₃N₂, Ta₃ at 0.4 Å, N at 1.3 Å, Ta₃N₂ at 2.4 Å"], "other_endings": ["in the same DFT with Ta₂N ending in N, Ta₃N₂ at 1.1 Å, Ta₃ at 1.3 Å, N at 2.3 Å, which ranks 0.01 J/m² behind: contact potential +0.67 eV and work of separation 4.42 J/m², with a bare work function of 4.16 eV for Ta₂N and N–Ti nearest across (its joined cell's furthest atom, of Ti, moved 0.94 Å)", "in the same DFT with Ti₃InN ending in TiInN, Ti₂ at 1.5 Å, TiInN at 3.0 Å, which ranks 1.46 J/m² behind: contact potential +0.42 eV and work of separation 2.96 J/m², with a bare work function of 3.87 eV for Ti₃InN and Ta–N nearest across (its joined cell's furthest atom, of Ti, moved 0.48 Å)", "another pair of endings ties with the first, in this ranking or in the potential's alone, so its values could have come first"], "bonding": "shortest distance across 2.07 Å (N–Ti, the film's atom first); contacts within 1.17 times their covalent radii and 0.7 Å of both atoms' shortest: N–Ti 4.0 per nm² at 2.07–2.18 Å, Ta–Ti 19.2 per nm² at 2.59–3.43 Å, Ta–In 4.0 per nm² at 3.08–3.46 Å", "structure": {"cell_A": [[4.179, 5.909, 0.0], [-12.536, 5.909, 0.0], [0.0, 0.0, 35.84]], "symbols": "Ti In N Ti Ti Ti In N Ti Ti Ti In N Ti Ti Ti In N Ti Ti Ti In N Ti Ti Ti In N Ti Ti Ti In N Ti Ti Ti In N Ti Ti Ti In N Ti Ti Ti In N Ti Ti Ti In N Ti Ti Ti In N Ti Ti Ti In N Ti Ti Ti In N Ti Ti Ti In N Ti Ti Ti In N Ti Ti N Ta Ta Ta N N Ta Ta Ta N Ta Ta Ta N N Ta Ta Ta N Ta Ta Ta N N Ta Ta Ta N Ta Ta Ta N N Ta Ta Ta N Ta Ta Ta N N Ta Ta Ta N Ta Ta Ta N N Ta Ta Ta N Ta Ta Ta N N Ta Ta Ta N Ta Ta Ta N N Ta Ta Ta N Ta Ta Ta N N Ta Ta Ta N Ta Ta Ta N N Ta Ta Ta", "substrate_atoms": 80, "positions_from_the_learned_potential_A": [[-8.36, 8.86, 6.52], [-8.36, 5.92, 6.66], [-6.26, 8.87, 6.77], [-6.27, 7.33, 7.99], [-6.27, 10.4, 7.99], [-8.36, 5.91, 9.51], [-8.36, 8.86, 9.54], [-6.27, 5.91, 9.53], [-6.27, 10.35, 11.01], [-6.27, 7.38, 11.01], [-8.36, 8.87, 12.47], [-8.34, 5.92, 12.41], [-6.26, 8.87, 12.42], [-6.21, 7.39, 13.85], [-6.28, 10.38, 13.83], [-8.38, 6.05, 15.25], [-8.2, 8.91, 15.45], [-6.3, 5.91, 15.34], [-6.04, 10.48, 16.73], [-5.92, 7.43, 16.7], [-4.18, 8.86, 6.52], [-4.18, 5.92, 6.66], [-6.26, 2.96, 6.77], [-2.09, 7.33, 7.99], [-6.27, 4.49, 7.99], [-4.19, 5.91, 9.51], [-4.18, 8.86, 9.54], [-2.1, 5.91, 9.53], [-6.27, 4.44, 11.01], [-2.09, 7.38, 11.01], [-4.15, 8.87, 12.35], [-4.16, 5.89, 12.47], [-2.06, 8.83, 12.45], [-2.05, 7.35, 13.94], [-6.23, 4.37, 13.92], [-4.24, 5.71, 15.46], [-4.19, 8.91, 15.13], [-2.15, 5.88, 15.42], [-6.96, 4.67, 16.84], [-2.56, 7.38, 16.78], [-0.0, 2.95, 6.52], [0.0, 0.01, 6.66], [-10.44, 8.87, 6.77], [-10.45, 7.33, 7.99], [2.09, 4.49, 7.99], [4.17, 5.91, 9.51], [0.0, 2.96, 9.54], [-10.45, 5.91, 9.53], [2.09, 4.44, 11.01], [-10.44, 7.38, 11.01], [-0.02, 2.95, 12.52], [-0.03, 0.03, 12.48], [2.07, 3.02, 12.45], [-10.43, 7.49, 13.88], [2.13, 4.43, 14.02], [0.03, 0.08, 15.4], [0.03, 3.03, 15.48], [-10.43, 6.0, 15.29], [2.54, 4.51, 17.04], [-10.4, 7.44, 16.78], [-4.18, 2.95, 6.52], [0.0, 5.92, 6.66], [-2.08, 2.96, 6.77], [-2.09, 1.42, 7.99], [-2.09, 4.49, 7.99], [-0.01, 5.91, 9.51], [-4.18, 2.96, 9.54], [2.08, 5.91, 9.53], [-2.09, 4.44, 11.01], [-2.09, 1.47, 11.01], [-4.17, 2.93, 12.51], [-0.0, 5.88, 12.54], [-2.09, 2.92, 12.51], [-2.19, 1.47, 14.06], [-2.17, 4.33, 14.04], [-0.06, 5.89, 15.8], [-4.3, 2.85, 15.84], [2.07, 5.85, 15.54], [-2.18, 4.5, 17.0], [-1.79, 1.42, 16.97], [-10.93, 6.73, 29.32], [-2.93, 4.29, 28.48], [-2.2, 1.35, 28.37], [2.67, 4.25, 28.42], [-1.17, 3.22, 28.48], [-1.85, 6.14, 28.54], [-0.1, 5.07, 28.06], [-0.79, 8.04, 28.22], [0.63, 2.16, 28.18], [1.72, 5.58, 27.12], [3.56, 6.13, 26.22], [-1.99, 6.12, 26.18], [-1.31, 3.18, 26.17], [-0.94, 8.01, 26.01], [0.45, 2.08, 26.01], [-10.31, 6.92, 25.83], [1.51, 3.95, 25.8], [0.81, 6.93, 25.8], [-2.27, 4.49, 24.81], [-0.48, 5.0, 23.82], [0.21, 2.03, 23.82], [-1.18, 7.95, 23.83], [1.3, 3.92, 23.64], [0.59, 6.88, 23.64], [2.35, 5.78, 23.42], [-2.5, 2.84, 23.43], [-9.47, 8.74, 23.46], [-0.04, 0.37, 22.45], [-10.77, 6.77, 21.5], [0.35, 6.83, 21.49], [1.0, 3.85, 21.51], [-2.73, 2.8, 21.29], [-9.72, 8.66, 21.36], [-1.66, 4.66, 21.02], [-8.64, 10.52, 21.08], [-0.92, 1.71, 21.04], [0.1, 5.12, 20.05], [1.94, 5.71, 19.34], [-10.1, 8.59, 19.29], [-2.96, 2.69, 19.17], [-8.98, 10.36, 18.9], [-1.13, 1.61, 18.9], [-11.98, 6.22, 18.68], [-0.06, 3.46, 18.55], [-0.71, 6.5, 18.65], [-4.67, 3.77, 29.32], [-9.2, 7.25, 28.48], [-8.47, 4.3, 28.37], [-3.6, 7.21, 28.42], [-7.43, 6.17, 28.48], [-8.12, 9.09, 28.54], [-6.37, 8.02, 28.06], [-7.06, 10.99, 28.22], [-5.64, 5.11, 28.18], [-4.55, 8.53, 27.12], [-2.71, 9.08, 26.22], [-8.26, 9.08, 26.18], [-7.58, 6.14, 26.17], [-7.21, 10.97, 26.01], [-5.82, 5.04, 26.01], [-4.04, 3.96, 25.83], [-4.76, 6.91, 25.8], [-5.46, 9.88, 25.8], [-8.53, 7.44, 24.81], [-6.74, 7.95, 23.82], [-6.05, 4.99, 23.82], [-7.45, 10.9, 23.83], [-4.97, 6.86, 23.64], [-5.69, 9.82, 23.61], [-3.91, 8.74, 23.41], [-8.77, 5.77, 23.46], [-3.18, 5.8, 23.43], [-6.28, 3.34, 22.44], [-4.52, 3.93, 21.43], [-5.92, 9.8, 21.4], [-5.13, 6.9, 21.49], [-9.01, 5.73, 21.24], [-3.41, 5.74, 21.24], [-7.93, 7.57, 21.13], [-2.35, 7.6, 21.04], [-7.29, 4.58, 21.07], [-6.12, 8.16, 20.11], [-4.37, 8.74, 18.98], [-3.66, 5.77, 18.99], [-9.14, 5.85, 18.94], [-2.52, 7.6, 18.86], [-7.36, 4.58, 18.88], [-5.57, 3.47, 18.77], [-6.29, 6.35, 19.02], [-7.35, 9.08, 18.65]], "relaxed_positions_A": [[-8.36, 8.86, 6.52], [-8.36, 5.92, 6.66], [-6.26, 8.87, 6.77], [-6.27, 7.33, 7.99], [-6.27, 10.4, 7.99], [-8.36, 5.91, 9.51], [-8.36, 8.86, 9.54], [-6.27, 5.91, 9.53], [-6.27, 10.35, 11.01], [-6.27, 7.38, 11.01], [-8.36, 8.89, 12.48], [-8.34, 5.92, 12.42], [-6.26, 8.87, 12.44], [-6.21, 7.36, 13.86], [-6.27, 10.4, 13.85], [-8.37, 6.05, 15.22], [-8.21, 8.92, 15.5], [-6.31, 5.89, 15.38], [-6.09, 10.5, 16.77], [-6.04, 7.43, 16.72], [-4.18, 8.86, 6.52], [-4.18, 5.92, 6.66], [-6.26, 2.96, 6.77], [-2.09, 7.33, 7.99], [-6.27, 4.49, 7.99], [-4.19, 5.91, 9.51], [-4.18, 8.86, 9.54], [-2.1, 5.91, 9.53], [-6.27, 4.44, 11.01], [-2.09, 7.38, 11.01], [-4.15, 8.85, 12.38], [-4.15, 5.88, 12.5], [-2.06, 8.83, 12.49], [-2.04, 7.33, 13.99], [-6.27, 4.35, 13.97], [-4.24, 5.72, 15.41], [-4.22, 8.88, 15.23], [-2.14, 5.87, 15.49], [-6.97, 4.68, 16.91], [-2.61, 7.32, 16.88], [-0.0, 2.95, 6.52], [0.0, 0.01, 6.66], [-10.44, 8.87, 6.77], [-10.45, 7.33, 7.99], [2.09, 4.49, 7.99], [4.17, 5.91, 9.51], [0.0, 2.96, 9.54], [-10.45, 5.91, 9.53], [2.09, 4.44, 11.01], [-10.44, 7.38, 11.01], [-0.03, 2.94, 12.54], [-0.04, 0.03, 12.5], [2.08, 3.02, 12.48], [-10.45, 7.49, 13.92], [2.07, 4.48, 14.05], [0.02, 0.08, 15.38], [0.05, 3.01, 15.61], [-10.43, 6.01, 15.33], [2.53, 4.52, 17.09], [-10.3, 7.43, 16.85], [-4.18, 2.95, 6.52], [0.0, 5.92, 6.66], [-2.08, 2.96, 6.77], [-2.09, 1.42, 7.99], [-2.09, 4.49, 7.99], [-0.01, 5.91, 9.51], [-4.18, 2.96, 9.54], [2.08, 5.91, 9.53], [-2.09, 4.44, 11.01], [-2.09, 1.47, 11.01], [-4.17, 2.95, 12.51], [-0.0, 5.89, 12.55], [-2.11, 2.92, 12.55], [-2.24, 1.5, 14.12], [-2.07, 4.37, 14.05], [-0.07, 5.88, 15.91], [-4.36, 2.85, 16.07], [2.05, 5.87, 15.59], [-2.19, 4.47, 17.04], [-1.82, 1.4, 17.05], [-10.9, 6.77, 29.39], [-2.9, 4.34, 28.55], [-2.17, 1.39, 28.44], [2.7, 4.3, 28.49], [-1.13, 3.26, 28.55], [-1.82, 6.18, 28.61], [-0.07, 5.11, 28.13], [-0.76, 8.08, 28.29], [0.66, 2.2, 28.25], [1.75, 5.62, 27.19], [3.59, 6.17, 26.29], [-1.96, 6.17, 26.25], [-1.28, 3.23, 26.24], [-0.91, 8.06, 26.08], [0.48, 2.13, 26.08], [-10.28, 6.96, 25.9], [1.54, 3.99, 25.87], [0.84, 6.97, 25.87], [-2.23, 4.53, 24.88], [-0.44, 5.04, 23.89], [0.24, 2.08, 23.89], [-1.15, 7.99, 23.9], [1.32, 3.95, 23.7], [0.62, 6.92, 23.69], [2.38, 5.81, 23.5], [-2.47, 2.88, 23.5], [-9.45, 8.76, 23.53], [-0.03, 0.41, 22.52], [-10.75, 6.81, 21.59], [0.35, 6.85, 21.53], [1.01, 3.87, 21.57], [-2.71, 2.81, 21.35], [-9.7, 8.7, 21.43], [-1.65, 4.67, 21.1], [-8.63, 10.55, 21.18], [-0.91, 1.72, 21.11], [0.1, 5.15, 20.1], [1.95, 5.72, 19.38], [-10.1, 8.59, 19.34], [-2.96, 2.72, 19.23], [-8.96, 10.37, 18.99], [-1.12, 1.63, 18.98], [-11.96, 6.24, 18.76], [-0.07, 3.48, 18.66], [-0.72, 6.53, 18.73], [-4.63, 3.81, 29.39], [-9.17, 7.29, 28.55], [-8.44, 4.34, 28.44], [-3.57, 7.25, 28.49], [-7.4, 6.21, 28.55], [-8.09, 9.14, 28.61], [-6.34, 8.07, 28.13], [-7.03, 11.03, 28.29], [-5.61, 5.16, 28.25], [-4.52, 8.57, 27.19], [-2.68, 9.13, 26.29], [-8.23, 9.12, 26.25], [-7.55, 6.18, 26.24], [-7.18, 11.01, 26.08], [-5.79, 5.08, 26.08], [-4.01, 4.0, 25.9], [-4.73, 6.95, 25.87], [-5.43, 9.93, 25.87], [-8.5, 7.48, 24.88], [-6.71, 8.0, 23.89], [-6.02, 5.03, 23.89], [-7.42, 10.95, 23.9], [-4.94, 6.89, 23.7], [-5.65, 9.86, 23.67], [-3.88, 8.76, 23.5], [-8.75, 5.82, 23.53], [-3.15, 5.82, 23.5], [-6.27, 3.37, 22.53], [-4.49, 3.92, 21.54], [-5.9, 9.79, 21.49], [-5.17, 6.87, 21.57], [-9.01, 5.75, 21.33], [-3.41, 5.75, 21.32], [-7.92, 7.61, 21.21], [-2.35, 7.62, 21.14], [-7.26, 4.62, 21.16], [-6.11, 8.16, 20.18], [-4.37, 8.73, 19.07], [-3.64, 5.74, 19.12], [-9.2, 5.8, 19.08], [-2.55, 7.59, 18.96], [-7.41, 4.59, 18.95], [-5.59, 3.47, 18.94], [-6.3, 6.35, 19.06], [-7.33, 9.1, 18.74]], "largest_force_eV_per_A": 0.049}, "run_times": ["structure search with the learned potential PET-MAD and D3 (170 atoms): 488 s on 16 vCPUs (AMD EPYC).", "r²SCAN+rVV10 relaxation of a slab in our DFT code, 7 runs (80 to 170 atoms): 65 to 1,282 s each on 16 vCPUs (AMD EPYC, Intel Xeon).", "r²SCAN+rVV10 single point of a slab in our DFT code, 3 runs (170 atoms): 494 to 687 s each on 60 vCPUs (AMD EPYC, Intel Xeon).", "r²SCAN+rVV10 single point of a slab in our DFT code, 4 runs (80 to 90 atoms): 155 to 333 s each on 16 vCPUs (AMD EPYC, Intel Xeon)."]}